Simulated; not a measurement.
{"guest": "Sn", "face": "Rh(111)", "about": "Sn in place of Rh, from the face inwards. That bears on whether it gathers at the face of a growing film of Rh, or is buried in it. The face was cut from the crystal with a = 3.81 Å. In r²SCAN+rVV10 a thinner clean slab has a lower magnetic state, which isn't used.", "method": "Plane-wave PAW DFT in VASP 6.6.1, with its usual datasets at 450 eV. rev-vdW-DF2 made the structures, from the proposals of the learned potential PET-MAD. RPBE, BEEF-vdW and r²SCAN+rVV10 are single points on those, with all lengths scaled to each one's own lattice. The face is an ideal one, in a small cell with no other defect, and energies are electronic unless they say otherwise. The slab is Rh54, 10.9 Å thick with its lowest 18 atoms held, in a cell of 0.56 nm² by 24.5 Å. Its k-mesh is 3×3 for structures and 4×4 shifted for energies, which are extrapolated from a Gaussian smearing of 0.2 eV, and have a dipole correction. The slab's runs have no spin, and each state was tested for a magnet from one start in rev-vdW-DF2. Against rev-vdW-DF2's, lengths are +1.2% in RPBE, +1.2% in BEEF-vdW, -0.3% in r²SCAN+rVV10. The guest is counted from solid α-Sn, and the atom that it replaces from solid Rh.", "search": "One Rh atom was replaced in each of 3 of its planes. At each site, PET-MAD relaxed 32 starts up to 1.5 Å off the site, and DFT the lowest one or two that stayed within 2.4 Å of it and left the other atoms on theirs. Any structure in which whole planes of the film had slid was set aside, even if lower, since these values are for the unfaulted film. The guest may be lower between the atoms, on top of the face, or where a neighbour has filled the site, none of which is sought here, and nor is any barrier.", "known_errors": ["Our check against measurements, mostly quoted ones, had only lone atoms in pure metals, with no halogen and only two on a lattice site. It added the interstitials' zero-point energies. For the deepest H's energy against the enthalpy of solution in the bulk, in 14 cases (H), rev-vdW-DF2 was off by a mean 0.11 eV (24% of their mean size), and by 21% in the changes between them, which met our mark. The first figure is 42% in RPBE, 52% in BEEF-vdW and 23% in r²SCAN+rVV10. For the face's state against the deepest, beside the enthalpy of segregation, in 15 cases (C, S, Si and H), rev-vdW-DF2 was off by a mean 0.29 eV (23% of their mean size), and by 56% in the changes between them, which missed our mark. The first figure is 25% in RPBE, 25% in BEEF-vdW and 30% in r²SCAN+rVV10. Those on a lattice site were off by 0.70 eV (50%) and 0.75 eV (79%), against measurements that we had marked beforehand as weak.", "In random samples, the differences between a case's states and tops moved by a mean 0.01 eV (1% of their mean size) and at most 0.10 eV, in 174 cases, with two more k-points each way in rev-vdW-DF2. Lone atoms' formation energies then moved by a mean 0.01 eV (1% of their mean size) and at most 0.14 eV, in 171 cases. The Bader charges' grid wasn't tested.", "Our DFT code, a second code with its own datasets, differed on the energies between states and tops by a mean 0.02 eV (1% of their mean size) and at most 0.14 eV, in 122 cases, and in r²SCAN+rVV10 by a mean 0.02 eV (1% of their mean size) and at most 0.15 eV, in 122 cases. It didn't repeat the formation energies.", "On lattice sites, a larger slab moved those differences in rev-vdW-DF2 by a mean 0.11 eV (13% of their mean size) and at most 0.53 eV, in 18 cases, and the formation energies by a mean 0.09 eV (5% of their mean size) and at most 0.59 eV, in 20 cases.", "Between the atoms, a larger slab moved those differences in rev-vdW-DF2 by a mean 0.08 eV (4% of their mean size) and at most 0.37 eV, in 9 cases, and the formation energies by a mean 0.05 eV (4% of their mean size) and at most 0.20 eV, in 9 cases.", "With three times the starts, on the same potential, 1 of 119 states and 1 of 15 tops were new or over 0.05 eV lower."], "sites": [{"site_under_the_outermost_atoms_Å": 0.0, "the_guest_lies": "in the site", "formation_energy_eV": {"rev-vdW-DF2": -1.97, "RPBE": -1.75, "BEEF-vdW": -1.86, "r²SCAN+rVV10": -2.09, "range": "0.34 eV, 18% of their mean size", "signs": "agree"}, "energy_over_that_at_4.3_Å_eV": {"rev-vdW-DF2": -1.56, "RPBE": -1.35, "BEEF-vdW": -1.31, "r²SCAN+rVV10": -1.55, "range": "0.25 eV, 17% of their mean size", "signs": "agree"}, "in_rev-vdW-DF2": {"move_off_the_site_Å": 0.41, "height_over_the_clean_face's_outermost_atoms_Å": 0.41, "nearest_neighbours_Å": {"Rh": [2.76, 2.76, 2.76, 2.76, 2.76, 2.76, 2.99, 2.99, 2.99]}, "bader_charge_e": 0.6, "largest_move_of_a_film_atom_Å": 0.04, "it_and_its_neighbours_Å": "Sn 0.00 0.00 0.41; Rh -2.73 -0.01 0.00; Rh -1.35 2.36 0.00; Rh 2.73 -0.01 0.00; Rh 1.37 -2.36 0.00; Rh -1.37 -2.36 0.00; Rh 1.36 2.36 0.00; Rh -1.33 0.77 -2.15; Rh 1.33 0.77 -2.15; Rh 0.00 -1.54 -2.15"}}, {"site_under_the_outermost_atoms_Å": 2.2, "the_guest_lies": "in the site", "formation_energy_eV": {"rev-vdW-DF2": -0.65, "RPBE": -0.64, "BEEF-vdW": -0.79, "r²SCAN+rVV10": -0.84, "range": "0.20 eV, 27% of their mean size", "signs": "agree"}, "energy_over_that_at_4.3_Å_eV": {"rev-vdW-DF2": -0.24, "RPBE": -0.24, "BEEF-vdW": -0.25, "r²SCAN+rVV10": -0.29, "range": "0.05 eV, 20% of their mean size", "signs": "agree"}, "in_rev-vdW-DF2": {"move_off_the_site_Å": 0.06, "height_over_the_clean_face's_outermost_atoms_Å": -2.1, "nearest_neighbours_Å": {"Rh": [2.71, 2.71, 2.71, 2.71, 2.71, 2.71, 2.71, 2.71, 2.71, 2.76, 2.76, 2.76]}, "bader_charge_e": 0.93, "largest_move_of_a_film_atom_Å": 0.1, "it_and_its_neighbours_Å": "Sn 0.00 0.00 -2.10; Rh 1.37 -0.79 0.10; Rh 0.00 1.59 0.10; Rh -1.37 -0.79 0.10; Rh 1.35 2.35 -2.14; Rh 2.71 0.00 -2.14; Rh -1.35 2.35 -2.14; Rh -1.36 -2.35 -2.13; Rh 1.36 -2.35 -2.13; Rh -2.71 0.00 -2.13; Rh 0.00 -1.58 -4.37; Rh -1.36 0.79 -4.37; Rh 1.37 0.79 -4.37"}}, {"site_under_the_outermost_atoms_Å": 4.3, "the_guest_lies": "in the site", "formation_energy_eV": {"rev-vdW-DF2": -0.41, "RPBE": -0.4, "BEEF-vdW": -0.55, "r²SCAN+rVV10": -0.54, "range": "0.15 eV, 32% of their mean size", "signs": "agree"}, "in_rev-vdW-DF2": {"move_off_the_site_Å": 0.02, "height_over_the_clean_face's_outermost_atoms_Å": -4.32, "nearest_neighbours_Å": {"Rh": [2.72, 2.72, 2.72, 2.72, 2.72, 2.72, 2.75, 2.75, 2.75, 2.76, 2.76, 2.76]}, "bader_charge_e": 0.85, "largest_move_of_a_film_atom_Å": 0.11, "it_and_its_neighbours_Å": "Sn 0.00 0.00 -4.32; Rh -1.36 -2.35 -4.31; Rh -2.72 0.00 -4.31; Rh 1.36 -2.35 -4.31; Rh -1.36 2.35 -4.31; Rh 1.36 2.35 -4.31; Rh 2.72 0.00 -4.31; Rh 0.00 1.57 -2.05; Rh -1.36 -0.78 -2.05; Rh 1.36 -0.78 -2.05; Rh 0.00 -1.58 -6.58; Rh -1.36 0.79 -6.58; Rh 1.36 0.79 -6.58"}}], "run_times": ["rev-vdW-DF2 single points on a crystal at several volumes in VASP, 2 runs (1 to 2 atoms): 361 to 444 s each on 16 vCPUs (AMD EPYC).", "RPBE single points on a crystal at several volumes in VASP, 2 runs (1 to 2 atoms): 28 to 39 s each on 16 vCPUs (Intel Xeon).", "BEEF-vdW single points on a crystal at several volumes in VASP, 2 runs (1 to 2 atoms): 242 to 406 s each on 16 vCPUs (Intel Xeon).", "r²SCAN+rVV10 single points on a crystal at several volumes in VASP, 2 runs (1 to 2 atoms): 82 to 303 s each on 16 vCPUs (AMD EPYC).", "a search with the learned potential PET-MAD, 4 runs (54 atoms): 35 to 54 s each on 16 vCPUs (AMD EPYC, Intel Xeon).", "rev-vdW-DF2 relaxation of a slab in VASP, with the learned potential PET-MAD choosing the steps, 5 runs (54 atoms): 775 to 1,322 s each on 16 vCPUs (AMD EPYC, Intel Xeon).", "rev-vdW-DF2 single point on a slab in VASP, with Bader's charges by critic2, 4 runs (54 atoms): 686 to 1,173 s each on 16 vCPUs (AMD EPYC).", "RPBE, BEEF-vdW and r²SCAN+rVV10 single points on a slab in VASP, 4 runs (54 atoms): 2,144 to 3,913 s each on 16 vCPUs (AMD EPYC, Intel Xeon).", "rev-vdW-DF2 test for spin in VASP, 4 runs (54 atoms): 3,540 to 7,492 s each on 16 vCPUs (AMD EPYC)."]}